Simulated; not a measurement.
{"formula": "BaZn3ScGaO7", "space_group": "P6_3mc", "property": "surface energy and band edges", "of": {"face": "(1 0 -1 0)", "termination": "2 O, with BaZnScO at 0.84 Å beneath it as cut"}, "method": {"name": "r²SCAN on a slab, with HSE06 for the band edges that are marked so", "program": "dft", "known_error": "In our tests on ten faces, ionisation energies were on average 0.4 eV off in HSE06 and 0.8 in r²SCAN, and up to 1.1 and 1.7 too low (MgO), and seven faces' affinities 0.3 and 0.4 eV off on average, and up to 0.9 and 1.2; the surface energy is untested."}, "notes": ["The band edges are the crystal's own, and leave out the face's states in the gap.", "The cut parts a slightly buckled plane of atoms, and a face that ends in the whole plane can have very different values.", "The cut breaks 12.8 Ba–O (3.11 to 3.20 Å), 6.4 Zn–O (1.92 Å) and 3.2 Sc–O (2.21 Å) bonds per nm², for the two new faces together.", "The slab is bare and stoichiometric. A learned potential (PET-OMat) chose its cut and starting positions, from which r²SCAN relaxed it, with its middle held. A reconstruction may have been missed.", "The remaining notes are on the crystal's structure and ground state.", "The gap in r²SCAN is typically 20 to 30% too narrow, by our tests."], "structure": {"cell": {"a": 6.202, "c": 10.073}, "sites": [["Ba", "2b", "1/3", "2/3", 0], ["Zn", "6c", 0.1728, 0.8272, 0.3207], ["Sc", "2b", "1/3", "2/3", 0.6404], ["Ga", "2a", 0, 0, 0.0717], ["O", "2a", 0, 0, 0.2556], ["O", "6c", 0.1643, 0.8357, 0.5156], ["O", "6c", 0.4916, 0.5084, 0.757]], "relaxed_in": "r²SCAN", "starting_structure": "a calculated one from the Materials Project", "slab": {"atoms": 78, "thickness_A": 16.1, "surface_cell": {"a": 6.2, "b": 10.07, "gamma": 90.0}}}, "values": {"surface_energy_J_per_m2": 1.26, "ionisation_energy_eV": 5.65, "electron_affinity_eV": 2.66, "ionisation_energy_hse06_eV": 6.45, "electron_affinity_hse06_eV": 2.3, "gap_at_face_eV": 1.88, "filled_surface_states_above_valence_top_eV": 0.68, "empty_surface_states_below_conduction_bottom_eV": 0.43, "tensile_surface_stress_averaged_over_directions_N_per_m": -0.5, "outer_atoms_move_out_from_slab_middle_A": {"O": -0.18}}, "ground_state": {"method": "r²SCAN", "program": "dft", "energy_above_hull_meV_per_atom": 0, "magnetic_order": "none"}, "run_times": {"this_property": ["The learned potential PET-OMat, first guess at the structure, which DFT may not use (26 atoms): 8 s on 4 vCPUs (Intel Xeon).", "The learned potential PET-OMat, screening and relaxations of candidate slabs, 5 runs: from 1.8 min (at most 128 atoms, 1 face) to 8.2 min (at most 128 atoms, 9 faces) on 16 vCPUs (AMD EPYC), summing to 26 min.", "r²SCAN relaxation in a fixed cell, 2 runs (cell with vacuum): 30 s (52 atoms, 6 k-points, 8 steps) and 61 s (104 atoms, 4 k-points, 6 steps) on 16 vCPUs (AMD EPYC).", "r²SCAN single point (104 atoms, 4 k-points, cell with vacuum): 4 s on one H100 GPU.", "r²SCAN single point, 3 runs: from 16 s (26 atoms, 32 k-points) to 89 s (52 atoms, 8 k-points, cell with vacuum) on 4 vCPUs, summing to 2.2 min.", "r²SCAN single point, 2 runs (26 atoms): 16 s (567 k-points) and 1.7 min (630 k-points) on 16 vCPUs (AMD EPYC).", "r²SCAN relaxation in a fixed cell, 2 runs (cell with vacuum): 63 s (78 atoms, 6 k-points, 8 steps) and 2.1 min (156 atoms, 4 k-points, 9 steps) on 16 vCPUs (AMD EPYC).", "r²SCAN single point, 13 runs (cell with vacuum): from 20 s (78 atoms, 16 k-points) to 11 min (130 atoms, 45 k-points) on 16 vCPUs, summing to 41 min.", "r²SCAN single point, 3 runs: from 15 s to 36 s (both of those: 26 atoms, 48 k-points) on 4 vCPUs (AMD EPYC), summing to 85 s.", "r²SCAN single point with band energies, 2 runs (cell with vacuum): 68 s (78 atoms, 8 k-points, bands at 14 k-points) and 8.3 min (156 atoms, 4 k-points, bands at 12 k-points) on 16 vCPUs.", "r²SCAN single point with band energies, 2 runs (26 atoms, bands at 1 k-point): 13 s (48 k-points) and 15 s (32 k-points) on 4 vCPUs (AMD EPYC).", "HSE06 single point (26 atoms, 48 k-points): 51 s on 16 vCPUs (Intel Xeon).", "HSE06 single point, 2 runs (4 k-points, cell with vacuum): 42 s (52 atoms) and 4.2 min (104 atoms) on 16 vCPUs (AMD EPYC).", "Together these used 24 vCPU-hours and 4 s of an H100.", "These runs were for 7 cuts of its faces together."]}}